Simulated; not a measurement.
{"material": "Zr₆FeAl₂ on 4H-SiC(000-1)", "family": "contacts to silicon carbide", "design": {"semiconductor": "4H-SiC", "face": "(000-1)", "contact": "Zr6FeAl2"}, "name": "Zr₆FeAl₂ on 4H-SiC(000-1)", "semiconductor": "4H-SiC", "semiconductor_face": "(000-1)", "contact": "Zr6FeAl2", "contact_structure": "relaxed from COD 8104156", "contact_space_group": "P-62m", "spin": "none, so any magnetic order is left out", "terminating_element": null, "segregated_element": null, "method": "Periodic cells of alternating semiconductor and contact, each with two interfaces and its own orientation of the contact, which takes the strain. The learned potential PET-MAD chose each cell's endings and arrangement. Our DFT code then relaxed all but the semiconductor's middle in r²SCAN (PAW, 480 eV). A barrier joins r²SCAN's Fermi level to the bulk's HSE06 band edges through the electrostatic potential in that middle, with spin–orbit coupling in the valence edge. It is the named face's, and the interface energy is the mean of that face's and the opposite one's. The interface energy is against the bulk semiconductor and the strained contact, whose strain energy is the learned potential's, at the chemical potentials given, which are in the middle of any range that is left free, and against the pure element for any added atoms. That with no reservoir has each cell at the potentials that favour it least, of those that the two crystals allow. A relaxation has settled once its forces are under 0.12 eV/Å and the next step promises under 0.03 eV, or once they are under 0.35 eV/Å and two steps have gained under 0.03 eV.", "check_against_measurements": {"summary": "This method failed its comparison with measurements on such contacts. Against 8 published barriers of cleanly laid or reacted contacts on bare 6H-SiC, it was 0.39 eV off (root mean square), and 0.18 eV too high on average. Seven more, on oxygen-covered 3C-SiC, were 0.71 eV too low. Over all 15, the difference between two contacts was 0.51 eV off, which is worse than the 0.41 eV of predicting none, and had the right sign in only 12 of 23 pairs that differ by 0.2 eV or more. Most compounds, and interface energies, are unchecked. The calculated gaps are 0.11 to 0.14 eV under the measured ones in Hara's thesis (Kyoto University). So these values are this method's, and aren't known to be a real contact's.", "properties": {}}, "notes": ["with one cell, the barrier is that of the arrangement found, and another search could give a different one", "on this polar face the barrier is rough, as the potential's slope in the semiconductor's middle is followed in a straight line to the face", "every interface is clean and at 0 K; the search lets the outer 3 to 4 Å of each crystal mix, which for a reactive metal can take up most or all of the contact, as that may be only 11 Å thick", "the search is short and can miss the lowest arrangement, and the barriers have no image lowering or band bending", "the k-mesh is shifted to leave out the zone's centre, so states at a band's very edge aren't sampled; a negative barrier means that the Fermi level lies in the band, and its size is rough", "VASP supplied the band edges' small steps from the k-mesh to the true extrema, and the spin–orbit shift", "the search could add or remove outer atoms, so the element that meets the contact needn't be the one that usually ends this face"], "electron_barrier_eV": 2.42, "hole_barrier_eV": 0.71, "hse06_band_gap_eV": 3.14, "interface_energy_J_per_m2": 1.4, "interface_energy_with_no_reservoir_J_per_m2": 2.0, "values_are": "means over the cells", "cells_without_a_result": 0, "barrier_standard_error_eV": 0.27, "barrier_standard_error_is": "from the 0.27 eV by which such a contact's cells usually scatter", "chemical_potentials_against_the_elements_eV": {"Si": -0.36, "C": -0.36, "Zr": -0.14, "Fe": -0.82, "Al": -0.41}, "cells": [{"contact_face": "(0001)", "contact_strains_percent": [2.3, 2.3], "area_angstrom2": 57.4, "formula": "C57Al8Fe6Si60Zr24", "electron_barrier_eV": 2.42, "hole_barrier_eV": 0.71, "interface_energy_J_per_m2": 1.4, "rough_electron_barrier_at_the_opposite_face_eV": 0.95, "k_mesh": [4, 4, 1], "largest_force_eV_per_angstrom": 0.097, "relaxation_settled": true, "thickest_mixed_layer_angstrom": 0.2, "contact_atoms": 38, "contact_atoms_over_3.6_angstrom_from_the_semiconductors": 23, "structure_from_the_learned_potential": {"lattice_angstrom": [[6.152, 5.327, 0.0], [-7.689, 2.664, 0.0], [3.17, 1.683, 34.859]], "species": ["Al", "Zr", "Zr", "Zr", "Al", "Zr", "Zr", "Fe", "Zr", "Al", "Al", "Zr", "Zr", "Zr", "Fe", "Fe", "Si", "Si", "Si", "Si", "Si", "Si", "Si", "C", "C", "C", "C", "C", "C", "C", "Si", "Si", "Si", "Si", "Si", "Si", "Si", "C", "C", "C", "C", "C", "C", "C", "Si", "Si", "Si", "Si", "Si", "Si", "Si", "C", "C", "C", "C", "C", "C", "C", "Si", "Si", "Si", "Si", "Si", "Si", "Si", "C", "C", "C", "C", "C", "C", "C", "Si", "Si", "Si", "Si", "Si", "Si", "Si", "C", "C", "C", "C", "C", "C", "C", "Si", "Si", "Si", "Si", "Si", "Si", "Si", "C", "C", "C", "C", "C", "C", "C", "Si", "Si", "Si", "Si", "Si", "Si", "Si", "C", "C", "C", "C", "C", "C", "C", "Si", "Si", "Si", "Si", "Si", "Si", "Si", "C", "C", "C", "C", "C", "C", "C", "Si", "Si", "Si", "Si", "Zr", "Zr", "Zr", "C", "Fe", "Zr", "Al", "Zr", "Zr", "Al", "Fe", "Zr", "Zr", "Zr", "Zr", "Zr", "Zr", "Al", "Al", "Fe", "Zr", "Zr", "Zr"], "cartesian_positions_angstrom": [[-6.288, 3.635, -16.181], [-2.038, 6.481, -16.022], [-3.193, 3.195, -16.018], [0.233, 3.897, -16.013], [2.945, 5.411, -15.99], [0.676, 6.747, -14.453], [2.934, 2.845, -14.365], [-1.657, 4.486, -14.421], [-0.972, 1.351, -14.391], [2.837, 5.49, -13.093], [-6.297, 3.655, -12.7], [-1.966, 6.402, -12.662], [-3.144, 3.323, -12.629], [0.132, 3.71, -12.592], [-1.338, 0.891, -11.892], [3.108, 3.454, -11.882], [-0.001, 5.385, -10.448], [3.063, 5.341, -10.403], [-1.514, 2.652, -10.398], [-4.658, 2.653, -10.396], [-3.092, 5.301, -10.355], [1.565, 2.652, -10.355], [0.012, 0.028, -10.306], [0.01, 3.578, -9.821], [-3.081, 3.522, -9.804], [-1.548, 6.221, -9.787], [1.529, 6.224, -9.77], [-1.546, 0.894, -9.719], [3.082, 3.56, -9.715], [-6.148, 3.556, -9.71], [0.006, 3.565, -7.897], [-3.08, 3.539, -7.882], [1.536, 6.216, -7.876], [-1.542, 6.22, -7.873], [-1.538, 0.892, -7.854], [3.08, 3.557, -7.853], [-6.148, 3.556, -7.832], [-1.54, 4.438, -7.281], [1.536, 4.442, -7.258], [-3.08, 1.776, -7.254], [-0.002, 1.792, -7.257], [-0.003, 7.099, -7.254], [-4.602, 4.44, -7.25], [4.617, 4.444, -7.247], [0.0, 1.785, -5.352], [1.536, 4.442, -5.353], [-4.609, 4.441, -5.348], [4.616, 4.442, -5.348], [-3.078, 1.778, -5.351], [-1.538, 4.44, -5.36], [-0.002, 7.101, -5.35], [-6.152, 3.553, -4.728], [3.076, 3.554, -4.726], [-3.073, 3.552, -4.726], [-1.539, 6.213, -4.726], [-1.537, 0.891, -4.726], [-0.002, 3.556, -4.726], [1.537, 6.217, -4.725], [-6.152, 3.552, -2.832], [3.076, 3.552, -2.832], [-3.076, 3.552, -2.832], [-1.538, 6.215, -2.832], [-1.538, 0.888, -2.832], [0.0, 3.552, -2.832], [1.538, 6.215, -2.832], [-4.614, 2.664, -2.209], [-3.076, 5.327, -2.209], [-1.538, 2.664, -2.209], [0.0, 5.327, -2.209], [0.0, 0.0, -2.209], [1.538, 2.664, -2.209], [3.076, 5.327, -2.209], [-4.614, 2.664, -0.315], [-3.076, 5.327, -0.315], [-1.538, 2.664, -0.315], [0.0, 5.327, -0.315], [0.0, 0.0, -0.315], [1.538, 2.664, -0.315], [3.076, 5.327, -0.315], [-6.152, 3.552, 0.315], [3.076, 3.552, 0.315], [-3.076, 3.552, 0.315], [-1.538, 6.215, 0.315], [-1.538, 0.888, 0.315], [0.0, 3.552, 0.315], [1.538, 6.215, 0.315], [-6.152, 3.552, 2.203], [3.076, 3.552, 2.203], [-3.076, 3.552, 2.203], [-1.538, 6.215, 2.203], [-1.538, 0.888, 2.203], [0.0, 3.552, 2.203], [1.538, 6.215, 2.203], [0.0, 1.776, 2.826], [1.538, 4.44, 2.826], [-4.614, 4.44, 2.826], [4.614, 4.44, 2.826], [-3.076, 1.776, 2.826], [-1.538, 4.44, 2.826], [0.0, 7.103, 2.826], [0.001, 1.777, 4.733], [1.528, 4.434, 4.73], [-4.62, 4.433, 4.729], [4.611, 4.444, 4.728], [-3.066, 1.765, 4.723], [-1.53, 4.438, 4.727], [-0.001, 7.118, 4.728], [-6.16, 3.56, 5.378], [3.068, 3.547, 5.342], [-3.069, 3.538, 5.325], [-1.535, 6.224, 5.338], [-1.527, 0.887, 5.37], [-0.002, 3.543, 5.374], [1.535, 6.217, 5.346], [-3.043, 3.515, 7.202], [1.53, 6.221, 7.235], [-1.537, 6.246, 7.228], [3.046, 3.527, 7.233], [-1.493, 0.903, 7.301], [0.0, 3.504, 7.309], [-6.188, 3.583, 7.318], [-3.074, 5.306, 7.747], [3.086, 5.324, 7.784], [-0.011, 5.314, 7.803], [-4.618, 2.682, 7.807], [-1.555, 2.664, 7.94], [-1.535, 7.968, 7.958], [1.554, 2.683, 7.962], [-2.997, 5.074, 9.579], [3.221, 5.438, 9.632], [-0.115, 5.154, 9.668], [-4.662, 2.948, 9.671], [-1.573, 7.614, 10.312], [-1.81, 2.725, 10.328], [1.845, 2.985, 10.36], [4.004, 3.89, 10.471], [1.497, 6.298, 10.859], [3.417, 5.454, 12.304], [-3.14, 5.358, 12.284], [-0.015, 4.906, 12.365], [-5.046, 2.893, 12.376], [-0.018, 1.743, 12.386], [1.496, 6.224, 13.945], [-2.225, 3.041, 13.889], [-1.578, 7.221, 13.964], [2.145, 3.013, 13.97], [-5.028, 2.838, 15.58], [3.394, 5.548, 15.57], [-0.012, 4.904, 15.576], [-0.053, 1.77, 15.49], [-3.109, 5.301, 15.648], [1.512, 6.202, 17.229], [-1.556, 7.315, 17.179], [-2.168, 2.956, 17.197], [2.065, 3.018, 17.174]]}, "structure_relaxed_in_r2scan": {"lattice_angstrom": [[6.152, 5.327, 0.0], [-7.689, 2.664, 0.0], [3.127, 1.723, 34.834]], "species": ["Al", "Zr", "Zr", "Zr", "Al", "Zr", "Zr", "Fe", "Zr", "Al", "Al", "Zr", "Zr", "Zr", "Fe", "Fe", "Si", "Si", "Si", "Si", "Si", "Si", "Si", "C", "C", "C", "C", "C", "C", "C", "Si", "Si", "Si", "Si", "Si", "Si", "Si", "C", "C", "C", "C", "C", "C", "C", "Si", "Si", "Si", "Si", "Si", "Si", "Si", "C", "C", "C", "C", "C", "C", "C", "Si", "Si", "Si", "Si", "Si", "Si", "Si", "C", "C", "C", "C", "C", "C", "C", "Si", "Si", "Si", "Si", "Si", "Si", "Si", "C", "C", "C", "C", "C", "C", "C", "Si", "Si", "Si", "Si", "Si", "Si", "Si", "C", "C", "C", "C", "C", "C", "C", "Si", "Si", "Si", "Si", "Si", "Si", "Si", "C", "C", "C", "C", "C", "C", "C", "Si", "Si", "Si", "Si", "Si", "Si", "Si", "C", "C", "C", "C", "C", "C", "C", "Si", "Si", "Si", "Si", "Zr", "Zr", "Zr", "C", "Fe", "Zr", "Al", "Zr", "Zr", "Al", "Fe", "Zr", "Zr", "Zr", "Zr", "Zr", "Zr", "Al", "Al", "Fe", "Zr", "Zr", "Zr"], "cartesian_positions_angstrom": [[-6.28, 3.614, -16.16], [-2.014, 6.451, -15.984], [-3.195, 3.143, -16.024], [0.237, 3.87, -15.983], [2.966, 5.372, -16.011], [0.725, 6.693, -14.459], [2.969, 2.855, -14.383], [-1.682, 4.455, -14.373], [-0.993, 1.337, -14.391], [2.948, 5.404, -13.098], [-6.258, 3.685, -12.709], [-1.971, 6.412, -12.692], [-3.158, 3.296, -12.636], [0.136, 3.703, -12.621], [-1.305, 0.965, -11.876], [3.059, 3.35, -11.862], [0.002, 5.382, -10.474], [3.059, 5.334, -10.435], [-1.519, 2.672, -10.395], [-4.66, 2.648, -10.412], [-3.086, 5.294, -10.358], [1.544, 2.633, -10.338], [0.019, 0.029, -10.307], [0.009, 3.581, -9.809], [-3.084, 3.521, -9.789], [-1.539, 6.221, -9.79], [1.529, 6.22, -9.777], [-1.545, 0.888, -9.739], [3.08, 3.555, -9.729], [-6.143, 3.545, -9.688], [0.008, 3.558, -7.891], [-3.08, 3.537, -7.878], [1.537, 6.214, -7.883], [-1.545, 6.218, -7.874], [-1.539, 0.895, -7.864], [3.075, 3.554, -7.86], [-6.144, 3.551, -7.823], [-1.537, 4.436, -7.278], [1.535, 4.441, -7.253], [-3.08, 1.773, -7.252], [-0.001, 1.785, -7.248], [-0.005, 7.094, -7.247], [-4.601, 4.441, -7.243], [4.613, 4.446, -7.253], [-0.002, 1.78, -5.347], [1.539, 4.44, -5.351], [-4.608, 4.438, -5.346], [4.613, 4.443, -5.35], [-3.079, 1.777, -5.352], [-1.535, 4.439, -5.361], [-0.001, 7.096, -5.347], [-6.152, 3.55, -4.73], [3.077, 3.55, -4.728], [-3.07, 3.554, -4.728], [-1.543, 6.213, -4.73], [-1.541, 0.891, -4.728], [0.0, 3.554, -4.729], [1.538, 6.215, -4.727], [-6.152, 3.552, -2.832], [3.076, 3.552, -2.832], [-3.076, 3.552, -2.832], [-1.538, 6.215, -2.832], [-1.538, 0.888, -2.832], [0.0, 3.552, -2.832], [1.538, 6.215, -2.832], [-4.614, 2.664, -2.209], [-3.076, 5.327, -2.209], [-1.538, 2.664, -2.209], [0.0, 5.327, -2.209], [0.0, 0.0, -2.209], [1.538, 2.664, -2.209], [3.076, 5.327, -2.209], [-4.614, 2.664, -0.315], [-3.076, 5.327, -0.315], [-1.538, 2.664, -0.315], [0.0, 5.327, -0.315], [0.0, 0.0, -0.315], [1.538, 2.664, -0.315], [3.076, 5.327, -0.315], [-6.152, 3.552, 0.315], [3.076, 3.552, 0.315], [-3.076, 3.552, 0.315], [-1.538, 6.215, 0.315], [-1.538, 0.888, 0.315], [0.0, 3.552, 0.315], [1.538, 6.215, 0.315], [-6.152, 3.552, 2.203], [3.076, 3.552, 2.203], [-3.076, 3.552, 2.203], [-1.538, 6.215, 2.203], [-1.538, 0.888, 2.203], [0.0, 3.552, 2.203], [1.538, 6.215, 2.203], [0.0, 1.776, 2.826], [1.538, 4.44, 2.826], [-4.614, 4.44, 2.826], [4.614, 4.44, 2.826], [-3.076, 1.776, 2.826], [-1.538, 4.44, 2.826], [0.0, 7.103, 2.826], [-0.002, 1.776, 4.729], [1.527, 4.43, 4.729], [-4.621, 4.439, 4.73], [4.612, 4.446, 4.728], [-3.066, 1.769, 4.723], [-1.53, 4.438, 4.728], [-0.0, 7.117, 4.724], [-6.161, 3.561, 5.37], [3.069, 3.553, 5.348], [-3.072, 3.544, 5.326], [-1.535, 6.224, 5.332], [-1.53, 0.89, 5.368], [-0.003, 3.54, 5.375], [1.537, 6.215, 5.341], [-3.046, 3.526, 7.209], [1.53, 6.221, 7.224], [-1.529, 6.251, 7.213], [3.053, 3.532, 7.241], [-1.502, 0.908, 7.294], [-0.004, 3.5, 7.308], [-6.187, 3.593, 7.3], [-3.061, 5.318, 7.752], [3.084, 5.33, 7.8], [-0.012, 5.311, 7.796], [-4.624, 2.686, 7.808], [-1.561, 2.663, 7.951], [-1.532, 7.978, 7.945], [1.558, 2.685, 7.978], [-2.864, 5.15, 9.578], [3.158, 5.43, 9.64], [-0.107, 5.185, 9.648], [-4.77, 2.802, 9.661], [-1.57, 7.652, 10.256], [-1.913, 2.737, 10.34], [1.853, 3.008, 10.37], [4.009, 3.913, 10.462], [1.456, 6.237, 10.91], [3.439, 5.504, 12.309], [-3.207, 5.411, 12.242], [-0.107, 4.868, 12.34], [-5.085, 2.94, 12.332], [-0.053, 1.771, 12.337], [1.444, 6.219, 13.909], [-2.273, 3.048, 13.817], [-1.574, 7.246, 13.945], [2.102, 3.018, 13.913], [-5.062, 2.864, 15.562], [3.376, 5.54, 15.552], [-0.046, 4.894, 15.57], [-0.099, 1.793, 15.47], [-3.136, 5.301, 15.593], [1.481, 6.211, 17.183], [-1.582, 7.304, 17.122], [-2.219, 2.97, 17.226], [2.052, 3.031, 17.136]]}}], "notes_on_the_results": {"notes": ["the search could add or remove atoms at the chemical potentials given, as if from a reservoir, and the interface energy includes what that gained; had the two crystals been their only source, with pure elements left over, the same cells would give 2.00 J/m², or less if those elements reacted in turn"]}, "run_times": ["structure search with the learned potential PET-MAD (155 atoms): 495 s on 16 vCPUs (AMD EPYC).", "r²SCAN relaxation in our DFT code (155 atoms): 164 s on 16 vCPUs (Intel Xeon).", "r²SCAN single point in our DFT code (155 atoms): 594 s on 16 vCPUs (Intel Xeon)."]}